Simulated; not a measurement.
{"formula": "Co2S3", "space_group": "P-31c", "property": "magnetic ordering temperature, exchange couplings and magnons", "method": {"name": "r²SCAN linear response, with a classical Monte Carlo", "program": "The DFT code and UppASD 6.0.2"}, "notes": ["The spins are turned slightly, with all the electrons free to relax, and the energy is mapped on E = −Σ J e·e over pairs of unit vectors, so a positive J favours parallel spins.", "The model leaves out anisotropy, which can hold a collinear order against a small gain.", "The Curie–Weiss temperature is much rougher than an ordering temperature, and can have the wrong sign where couplings compete.", "A coupling's neighbours are the number of such pairs that an atom of its first site has, on average.", "An element's sites are numbered as they come in the structure.", "The remaining notes are on the crystal's structure and ground state.", "Without a U, r²SCAN can turn an insulating sulfide or selenide with moments into a metal, as r²SCAN did GaV₄S₈ in our tests, though most such metals had no gap in HSE06 either.", "r²SCAN can give a metal moments that are too large, or that the real one lacks, and can choose the wrong order."], "caution": "Some of these results are doubtful; see the notes after them.", "structure": {"cell": {"a": 5.816, "c": 10.138}, "sites": [["Co", "2b", 0, 0, 0], ["Co", "2c", "1/3", "2/3", 0.25], ["Co", "4f", "1/3", "2/3", 0.5093], ["S", "12i", 0.0078, 0.3374, 0.1131]], "relaxed_in": "r²SCAN", "starting_structure": "a guess, made by putting other elements into a known structure and scaling its cell"}, "values": {"neel_temperature_K": null, "mean_field_temperature_K": null, "curie_weiss_temperature_K": 82, "model_keeps_the_order": false, "magnon_bandwidth_meV": null, "mean_spins_with_what_they_induce_μB": {"Co2": 2.51}, "chief_couplings": [{"pair": "Co2–Co2", "distance_Å": 5.82, "neighbours": 6, "spins": "parallel", "J_meV": 4.48}, {"pair": "Co2–Co2", "distance_Å": 6.08, "neighbours": 6, "spins": "opposed", "J_meV": -4.37}, {"pair": "Co2–Co2", "distance_Å": 8.41, "neighbours": 6, "spins": "opposed", "J_meV": 3.19}, {"pair": "Co2–Co2", "distance_Å": 10.07, "neighbours": 6, "spins": "parallel", "J_meV": -0.39}, {"pair": "Co2–Co2", "distance_Å": 10.14, "neighbours": 2, "spins": "parallel", "J_meV": -0.51}, {"pair": "Co2–Co2", "distance_Å": 10.23, "neighbours": 6, "spins": "opposed", "J_meV": 0.79}, {"pair": "Co2–Co2", "distance_Å": 10.23, "neighbours": 6, "spins": "opposed", "J_meV": -0.46}, {"pair": "Co2–Co2", "distance_Å": 13.13, "neighbours": 6, "spins": "opposed", "J_meV": 0.21}, {"pair": "Co2–Co2", "distance_Å": 13.13, "neighbours": 6, "spins": "opposed", "J_meV": 0.12}]}, "ground_state": {"method": "r²SCAN", "program": "dft", "energy_above_hull_meV_per_atom": 56, "magnetic_order": "antiferromagnetic", "kind_of_order_is_decided_in_this_method": false}, "notes_on_the_results": {"notes": ["In this calculation it is a metal.", "All of one atom's couplings add up to: Co2 +26.4 meV. In such a sum each counts as positive where it favours this order. The model fades them out between 12 and 24 Å, and each sum is of the faded ones, though the chief couplings are given whole. In the model, parallel spins lie 2.6 meV per spin above this order, with the structure held.", "Cooled in UppASD, the model ends in a spiral or canted state, 1.2 meV per spin below this order. That gain is 8.6% of the cooled state's energy. In that state the Co2–Co2 pairs at 5.82 Å that are parallel in this order have a mean cosine of +0.61, and the Co2–Co2 pairs at 8.41 Å that are opposed in this order have a mean cosine of −0.45.", "In a classical Monte Carlo (UppASD) the cooled state orders at 43 K, against 111 K in mean field. Since that state isn't the collinear order that was calculated, neither of its temperatures is given as a value. Couplings from small turns may not hold so far from the calculated order, so they suggest only that turning some spins would lower it.", "The response is on a k-mesh of 405 points, with a smearing of 0.1 eV.", "A metal's distant couplings converge slowly. In our test on 142 metals of up to 16 atoms, by the force theorem, a k-mesh 1.5 times as fine, with the couplings faded out by 36 Å, changed the mean-field temperature by a median 1%. It changed those stiffnesses and magnon speeds that we would give as values by a median 3%, and one in ten by over 14%, and it reversed the order's stability against small turns in 9 of the metals.", "The remaining notes are on the crystal's structure and ground state.", "Another structure of this formula, one from the Materials Project in space group R-3c, lies 32 meV per atom below the crystal.", "The magnetic order is undecided, since the lowest states are too close to rank with confidence."]}, "run_times": {"this_property": ["r²SCAN single point with exchange couplings (20 atoms, 405 k-points, spin-polarised): 14 min on 16 vCPUs (Intel Xeon).", "UppASD, classical Heisenberg Monte Carlo temperature scan with the model's ground state (2 spins and 388 couplings per cell, supercells of some thousands of spins): 2.1 min on 2 vCPUs (AMD EPYC).", "Together these used 3.9 vCPU-hours."]}}